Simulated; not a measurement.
{"formula": "NaTi2O2(AsO4)", "space_group": "C2/c", "property": "spin–orbit splittings at the band edges", "method": {"name": "r²SCAN with spin–orbit coupling", "program": "dft", "known_error": "In our tests on 11 semiconductors with no atom heavier than tellurium, r²SCAN's split-off energies were typically 5% under the measured ones (in Carrier and Wei, arXiv:cond-mat/0403409), while its gaps are usually too narrow, and its spin splittings have had only one test against measurement (Sakano et al., arXiv:1205.3005)."}, "notes": ["The bands, and so the gap, were made self-consistent with spin–orbit coupling, with no atom moved.", "The crystal has an inversion, which with time reversal keeps every level twofold, so no band's spins are split.", "Coordinates of k are in the reciprocal axes of the conventional cell.", "The remaining notes are on the crystal's structure and ground state.", "In a wide-gap oxide of Ti, V, Nb, Ta, Mo or W, the gap in r²SCAN is typically 0 to 15% below the measured edge of absorption, by our tests."], "structure": {"cell": {"a": 10.814, "b": 9.147, "c": 5.95, "beta": 108.23}, "sites": [["Na", "4e", 0, 0.1008, 0.25], ["Ti", "8f", 0.2191, 0.4027, 0.2238], ["As", "4e", 0, 0.7408, 0.25], ["O", "8f", 0.1002, 0.1273, 0.6674], ["O", "8f", 0.1283, 0.2473, 0.0968], ["O", "8f", 0.1802, 0.4605, 0.49]], "relaxed_in": "r²SCAN", "starting_structure": "a calculated one from the Alexandria database"}, "values": {"r²SCAN_gap_without_the_coupling_eV": 3.28, "r²SCAN_gap_with_the_coupling_eV": 3.27, "valence_top_at": "zone-boundary point k = (1, 0, 0)", "conduction_bottom_at": "near k = (0.67, 0, −0.21)", "valence_spin_splitting_meV": 0, "valence_spin_splitting_coefficient_α_eV_Å": 0, "conduction_spin_splitting_meV": 0, "conduction_spin_splitting_coefficient_α_eV_Å": 0}, "ground_state": {"method": "r²SCAN", "program": "dft", "energy_above_hull_meV_per_atom": 72, "magnetic_order": "none"}, "notes_on_the_results": {"notes": ["Without the coupling, neither edge is a threefold level that lies clear of the other bands, so no split-off energy is given."]}, "run_times": {"this_property": ["r²SCAN+SOC single point with band energies (20 atoms, 36 k-points, with a search for the band edges over many further k-points): 16 s on 16 vCPUs (Intel Xeon)."]}}